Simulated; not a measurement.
{"formula": "NbSeSBr2", "space_group": "P-1", "property": "relaxed structure and formation energy", "method": {"name": "r²SCAN+rVV10", "program": "dft", "known_error": "On layered crystals in our tests, it missed measured formation enthalpies by 0.08 eV per atom and volumes by 1.9% on average. Its competing phases and elements may have used any of our builds. Put on one zero, their energies agreed within 0.13 meV per atom in nine of ten, but about one magnetic run in fifty ended in another state."}, "notes": ["The hull is built from a list of measured and predicted phases of these elements, in the same method. Most of those were relaxed by a learned potential and then loosely by DFT, which in a few left the potential's cell as it was.", "In our tests the cohesive energies of 22 transition metals missed by 0.4 eV per atom on average, and a compound carries its elements' errors in proportion.", "A label such as Br1 counts that element's sites, in the structure's order.", "Our list of phases has no other structure of this formula, so none was compared.", "The gap in r²SCAN+rVV10 is typically 20 to 30% too narrow, by our tests."], "structure": {"cell": {"a": 6.636, "b": 6.645, "c": 7.441, "alpha": 90.67, "beta": 112.4, "gamma": 120.12}, "sites": [["Nb", "2i", 0.1263, 0.3762, 0.0005], ["Se", "2i", 0.1612, 0.5709, 0.329], ["S", "2i", 0.2087, 0.7425, 0.8785], ["Br", "2i", 0.2417, 0.0882, 0.23], ["Br", "2i", 0.346, 0.3184, 0.7701]], "relaxed_in": "r²SCAN+rVV10", "before_relaxation": {"source": "a calculated one, made by putting other elements into a structure from the Materials Project or the Crystallography Open Database and relaxing it with the learned potential PET-OMat", "space_group": "P-1", "cell": {"a": 6.708, "b": 6.716, "c": 8.182, "alpha": 90.63, "beta": 111.55, "gamma": 119.2}, "sites": [["Nb", "2i", 0.1269, 0.374, 0.0001], ["Se", "2i", 0.1488, 0.5621, 0.2977], ["S", "2i", 0.2088, 0.7407, 0.8916], ["Br", "2i", 0.2313, 0.0804, 0.2087], ["Br", "2i", 0.3582, 0.3295, 0.7915]]}}, "values": {"formation_energy_eV_per_atom": -0.953, "energy_above_hull_meV_per_atom": 2, "cohesive_energy_eV_per_atom": 4.06, "band_gap_eV": 1.57, "gap_is_direct": false, "least_direct_gap_eV": 1.65, "density_g_per_cm3": 4.76, "volume_Å3_per_atom": 25.38, "magnetic_order": "none", "dimensions_of_bonding": 2, "is_polar": false, "nearest_neighbours_Å": {"Se–S": 2.16, "Nb–S": 2.48, "Nb–Br": 2.74}, "neighbours": {"Nb": "2 S at 2.48 Å, 2 Se at 2.63 Å, 4 Br at 2.74 to 2.78 Å and 1 Nb at 2.88 Å", "Se": "1 S at 2.16 Å and 2 Nb at 2.63 Å", "S": "1 Se at 2.16 Å and 2 Nb at 2.48 Å", "Br1": "2 Nb at 2.75 and 2.78 Å (106° apart)", "Br2": "2 Nb at 2.74 and 2.77 Å (105° apart)"}, "lowest_mixture_of_other_formulas": [{"formula": "NbS2Br2", "space_group": "C2/m", "share_of_atoms": 0.5, "formation_energy_eV_per_atom": -1.01, "structure_is_from": "the Materials Project"}, {"formula": "NbSe2Br2", "space_group": "C2/m", "share_of_atoms": 0.5, "formation_energy_eV_per_atom": -0.901, "structure_is_from": "the Materials Project"}], "energy_above_that_mixture_meV_per_atom": 2}, "notes_on_the_results": {"notes": ["DFT reaches this structure both by itself and after a learned potential has taken the relaxation's first steps. No distortion of lower symmetry was looked for, except any that an order of spins or orbitals brings, so the crystal may be unstable against one.", "Through its 2 S and 4 Br, Nb shares edges with 3 Nb. That count leaves out Se.", "The strongest bonds, judged by their lengths, form layers, and the shortest contact between those is Se–Br at 3.54 Å.", "The formation energy is relative to bcc Nb, trigonal Se, orthorhombic S₈ and solid Br₂.", "No moments survive from a start with parallel spins.", "The band gap is indirect, from a point near k = (−0.42, 0.37, 0.5) to Γ. The least direct gap lies at the zone-boundary point k = (−0.5, 0.5, 0.5). Here k is in the reciprocal axes of the conventional cell."]}, "run_times": {"relaxation_and_ground_state": ["The learned potential PET-MAD, first guess at the structure, which DFT may not use (10 atoms): 17 s on 4 vCPUs (AMD EPYC).", "r²SCAN+rVV10 single point, 2 runs (10 atoms, 48 k-points, spin-polarised): 4 to 7 s each on 16 vCPUs (AMD EPYC).", "r²SCAN+rVV10 relaxation, 4 runs (10 atoms): from 8 s (3×3×3 k-mesh, 4 steps) to 12 s (48 k-points, 8 steps) on 16 vCPUs, summing to 38 s.", "r²SCAN+rVV10 single point with band energies, 2 runs (10 atoms, 48 k-points): 8 s (bands at 53 k-points) and 14 s (bands at 190 k-points) on 16 vCPUs.", "Together these used 20 vCPU-minutes."]}}